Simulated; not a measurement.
{"material": "amorphous SiO₂/largely crystalline HfO₂ with an oxide layer of 75% Ba and 25% Gd", "family": "dipole layers between amorphous silica and largely crystalline hafnia", "design": {"dopant": "Gd", "codopant": "Ba", "share": 75}, "added_cations_1e14_per_cm2": {"Ba": 5.44, "Gd": 1.81}, "method": "Learned potentials made this structure. NEP89 quenched the two films, and PET-MAD relaxed them, and then, with every mass set to 25 u, melted the middle of the stack at 5000 K, held it at 3200 K for 4.5 ps, cooled it to 1400 K in 9 ps and then to 100 K, and relaxed it. r²SCAN in VASP at 420 eV (PAW, Γ point, dipole correction) then relaxed it for up to 12 steps, towards 0.12 eV/Å. Atoms tagged 0 stayed where the potentials put them, and those tagged 2 moved as one body. A threshold shift is the vacuum step of a blank, which is the same stack with a layer of HfO₂, less this stack's. The learned potential is poor for open 4f shells, so it melted Y in place of Gd, and only the DFT relaxation tells the two apart. There Gd is trivalent, with its 4f electrons held in the core, so their levels are left out of the gap. Our DFT code has no PAW file of Eu, Gd or Yb with 4f in the core, so VASP calculated these cells. The undoped ones are our DFT code's.", "check_against_measurements": "This method missed its check: for six elements, differences between mean shifts were 0.32 V off, where 0.25 was allowed and predicting no change gives 0.44. That supports a large change's direction, and not its size. The other quantities are unchecked. No measured shift was compared for Ba. Measured with Gd alone, in other stacks: about −0.35 V from a cap of unknown dose, though +0.11 V without the gate's silicon overlayer (Caraveo-Frescas et al., Applied Physics Letters, 2012).", "limits": "There is no silicon channel, gate metal or fixed charge, and the layer was put at the interface by hand. The potentials have no explicit long-range electrostatics. PET-MAD's energies favour large dipoles more than r²SCAN's do, so it probably exaggerates differences between layers. The slab's free faces can set its gap. The melt's height is fixed by an assumed volume for each oxide, which the added thickness mostly repeats.", "note": "This is one small glass. Its step scatters from glass to glass by 0.6 to 1.2 V, depending on the layer, so only the mean of many is a prediction. A state's shares are of its weight inside VASP's PAW spheres, and another division would give other shares.", "zero_of_the_shifts": "The blank only adds HfO₂ to HfO₂, which should shift nothing, yet its vacuum step lies 0.26 ± 0.05 V from that of the stack with no layer, for an unknown cause. So the zero of these shifts is unsure by about that much, and those from the blank were mostly more negative than the measured ones.", "threshold_shift_of_all_cells_V": {"mean": -1.005, "standard_error": 0.079, "cells": 126, "mean_from_the_stack_with_no_layer": -0.74}, "r2SCAN": {"vacuum_step_hafnia_less_silica_eV": -0.134, "slab_gap_eV": 4.296, "highest_filled_state_shares": {"Si": 0.0, "O": 0.92, "Hf": 0.06, "Ba": 0.01, "Gd": 0.01}, "lowest_empty_state_shares": {"Si": 0.43, "O": 0.52, "Hf": 0.02, "Ba": 0.02, "Gd": 0.01}, "threshold_shift_V": -1.113, "largest_force_left_eV_per_angstrom": 0.086, "dopants": {"Ba": {"effective_coordination_number": 5.43, "oxygen_bond_angstrom": 2.692, "share_of_its_oxygens_on_Si": 0.56, "share_of_its_oxygens_on_Hf": 0.48}, "Gd": {"effective_coordination_number": 4.7, "oxygen_bond_angstrom": 2.265, "share_of_its_oxygens_on_Si": 0.11, "share_of_its_oxygens_on_Hf": 0.78}}, "Si_O_Si_bridges": 44, "oxygens_on_one_Si": 8, "O_O_bonds": 0}, "structure_from_the_learned_potentials": {"cell_angstrom": [10.5, 10.5, 30.0], "elements": "Si O O O O O O Si O Si O O Si O Si Si O O O O O O O Si O Si Si Si O Si O O Si O Si O O O Si Si O O O O O O Si Si O O O O O O Si Si O O O O O Si Si O O O O Si O Si O Si Hf O O Hf O O Hf Hf Hf O O Hf O O Hf O O O O O O Hf Hf O O Hf O O O O O O O O Hf O O Hf O O Hf Hf O O Hf O O O O O O Hf O Hf O O O Hf O O O Hf Hf Hf Hf O O O O O Hf Hf Ba O O Gd Ba Ba O O O Gd Ba O Ba O Ba O O", "tags": "11101010101011101001100101010110001111101001011000011100110100110100000121111222111222112121221211121112111222122122121122212111121221212121222211111111111111111", "positions_angstrom": [[8.739, 3.667, 11.69], [2.036, 10.417, 11.651], [7.512, 3.654, 15.77], [4.388, 4.452, 6.337], [2.377, 7.723, 11.94], [7.135, 4.186, 6.27], [1.774, 2.72, 11.954], [8.097, 5.47, 6.646], [8.855, 2.111, 11.304], [2.338, 1.19, 6.082], [6.497, 1.423, 10.069], [5.652, 2.505, 7.715], [5.472, 7.33, 9.912], [6.925, 6.598, 10.06], [8.288, 4.63, 14.713], [0.326, 8.301, 8.707], [8.262, 10.161, 10.956], [5.387, 7.601, 8.315], [7.51, 8.94, 7.248], [6.804, 1.362, 12.66], [4.178, 6.479, 10.406], [2.685, 3.723, 8.05], [7.8, 0.941, 7.839], [1.098, 3.816, 10.93], [9.202, 10.196, 5.693], [7.565, 1.084, 11.311], [0.176, 9.542, 6.024], [2.98, 6.21, 11.511], [9.549, 5.746, 5.945], [2.726, 1.414, 11.59], [8.137, 7.846, 12.048], [5.148, 8.707, 6.053], [6.307, 1.23, 8.486], [0.181, 9.492, 7.638], [1.502, 8.935, 11.303], [7.382, 6.018, 14.683], [9.477, 8.192, 9.634], [1.947, 5.193, 10.713], [7.338, 5.221, 9.36], [5.132, 10.328, 6.309], [9.763, 5.026, 15.154], [1.743, 5.409, 6.109], [5.978, 4.854, 8.551], [3.37, 5.477, 12.852], [0.517, 6.892, 7.916], [3.199, 1.746, 10.009], [5.768, 6.182, 14.361], [0.481, 6.482, 6.342], [0.49, 7.967, 5.557], [2.345, 2.781, 5.624], [3.814, 0.568, 5.764], [5.696, 8.535, 11.012], [1.536, 8.677, 9.705], [10.18, 4.345, 11.503], [2.765, 4.144, 6.479], [6.256, 7.944, 6.984], [7.65, 4.24, 10.606], [5.861, 6.641, 12.79], [8.501, 5.274, 8.221], [3.892, 1.376, 12.647], [6.557, 0.323, 5.646], [7.849, 10.387, 6.577], [6.523, 8.116, 12.392], [10.48, 8.887, 11.905], [1.267, 0.123, 5.452], [0.936, 2.923, 9.574], [5.297, 0.058, 7.935], [2.272, 2.344, 8.795], [1.971, 1.234, 7.665], [5.749, 4.013, 7.161], [7.004, 6.656, 6.366], [9.06, 8.777, 11.088], [10.055, 2.201, 24.113], [7.974, 7.6, 17.039], [7.378, 9.331, 18.85], [0.317, 5.626, 20.406], [10.152, 3.701, 20.22], [3.657, 3.95, 24.539], [2.214, 7.448, 23.018], [4.805, 5.698, 24.106], [1.506, 9.012, 17.054], [5.282, 9.968, 16.647], [4.182, 5.616, 20.006], [10.053, 5.7, 24.121], [6.055, 5.699, 22.521], [6.097, 0.448, 24.487], [0.942, 2.174, 20.424], [1.689, 5.687, 18.923], [8.905, 7.451, 24.548], [10.2, 8.998, 18.331], [8.908, 0.457, 24.548], [10.16, 0.606, 19.917], [8.906, 3.949, 24.543], [4.804, 9.196, 24.111], [0.79, 9.297, 20.383], [0.804, 9.193, 22.536], [7.003, 3.971, 20.836], [3.11, 4.06, 19.07], [2.039, 7.501, 20.925], [0.848, 3.952, 24.486], [7.224, 7.358, 20.639], [5.093, 2.196, 16.449], [2.032, 2.372, 18.713], [3.332, 9.197, 22.724], [10.041, 7.634, 20.551], [5.002, 8.013, 19.292], [5.513, 4.049, 16.726], [8.584, 2.201, 22.724], [0.848, 0.45, 24.486], [7.47, 7.45, 23.014], [9.32, 5.772, 18.984], [3.657, 7.448, 24.538], [10.056, 9.2, 24.123], [6.158, 5.642, 20.137], [8.583, 9.202, 22.737], [3.329, 5.699, 22.722], [8.676, 0.37, 18.581], [0.811, 2.199, 22.53], [4.842, 3.007, 19.125], [7.349, 0.425, 20.942], [0.803, 5.703, 22.534], [3.336, 2.197, 22.729], [6.098, 3.955, 24.486], [6.261, 2.11, 20.279], [3.657, 0.446, 24.542], [6.083, 9.349, 20.409], [9.105, 0.775, 16.786], [2.98, 7.594, 17.243], [1.026, 8.105, 15.394], [7.471, 0.451, 23.02], [2.119, 3.906, 20.919], [8.582, 5.701, 22.733], [6.097, 7.445, 24.482], [8.73, 7.626, 18.891], [7.468, 3.952, 23.014], [3.108, 7.27, 19.231], [4.804, 2.198, 24.118], [1.959, 0.44, 20.996], [6.058, 2.205, 22.536], [4.986, 7.235, 15.267], [0.847, 7.451, 24.496], [6.058, 9.194, 22.529], [2.219, 3.948, 23.013], [2.22, 0.447, 23.015], [9.427, 3.674, 17.612], [6.324, 5.393, 18.162], [5.017, 0.412, 19.817], [5.815, 8.013, 17.16], [2.336, 5.83, 15.274], [9.142, 7.945, 14.795], [5.189, 4.707, 14.758], [8.144, 3.988, 13.171], [2.261, 9.194, 19.036], [3.999, 0.877, 17.806], [7.036, 0.959, 15.215], [3.637, 4.588, 17.181], [3.876, 9.734, 14.299], [7.547, 2.011, 18.769], [5.196, 3.514, 12.304], [6.451, 9.1, 13.629], [2.461, 0.059, 16.443]]}, "structure_after_r2SCAN": {"cell_angstrom": [10.5, 10.5, 30.0], "elements": "Si O O O O O O Si O Si O O Si O Si Si O O O O O O O Si O Si Si Si O Si O O Si O Si O O O Si Si O O O O O O Si Si O O O O O O Si Si O O O O O Si Si O O O O Si O Si O Si Hf O O Hf O O Hf Hf Hf O O Hf O O Hf O O O O O O Hf Hf O O Hf O O O O O O O O Hf O O Hf O O Hf Hf O O Hf O O O O O O Hf O Hf O O O Hf O O O Hf Hf Hf Hf O O O O O Hf Hf Ba O O Gd Ba Ba O O O Gd Ba O Ba O Ba O O", "tags": "11101010101011101001100101010110001111101001011000011100110100110100000121111222111222112121221211121112111222122122121122212111121221212121222211111111111111111", "positions_angstrom": [[8.791, 3.651, 11.644], [2.155, 10.384, 11.585], [7.905, 3.696, 15.768], [4.388, 4.452, 6.337], [2.403, 7.674, 11.909], [7.135, 4.186, 6.27], [1.764, 2.656, 11.949], [8.097, 5.47, 6.646], [8.885, 2.099, 11.233], [2.338, 1.19, 6.082], [6.51, 1.398, 10.067], [5.652, 2.505, 7.715], [5.504, 7.333, 9.914], [6.956, 6.601, 10.029], [8.568, 4.66, 14.634], [0.326, 8.301, 8.707], [8.297, 10.149, 10.95], [5.387, 7.601, 8.315], [7.51, 8.94, 7.248], [6.868, 1.342, 12.66], [4.213, 6.482, 10.389], [2.685, 3.723, 8.05], [7.8, 0.941, 7.839], [1.137, 3.784, 10.934], [9.202, 10.196, 5.693], [7.596, 1.071, 11.294], [0.176, 9.542, 6.024], [3.049, 6.178, 11.512], [9.549, 5.746, 5.945], [2.784, 1.403, 11.57], [8.261, 7.78, 11.978], [5.148, 8.707, 6.053], [6.307, 1.23, 8.486], [0.181, 9.492, 7.638], [1.582, 8.917, 11.27], [7.668, 6.053, 14.629], [9.486, 8.2, 9.609], [2.026, 5.132, 10.748], [7.344, 5.21, 9.36], [5.132, 10.328, 6.309], [10.078, 5.07, 14.933], [1.743, 5.409, 6.109], [5.978, 4.854, 8.551], [3.516, 5.473, 12.843], [0.517, 6.892, 7.916], [3.229, 1.77, 9.989], [6.044, 6.13, 14.322], [0.481, 6.482, 6.342], [0.49, 7.967, 5.557], [2.345, 2.781, 5.624], [3.814, 0.568, 5.764], [5.767, 8.515, 11.031], [1.566, 8.644, 9.673], [10.215, 4.352, 11.439], [2.765, 4.144, 6.479], [6.256, 7.944, 6.984], [7.668, 4.231, 10.598], [6.05, 6.571, 12.743], [8.501, 5.274, 8.221], [3.956, 1.39, 12.614], [6.557, 0.323, 5.646], [7.849, 10.387, 6.577], [6.666, 8.061, 12.366], [10.553, 8.932, 11.863], [1.267, 0.123, 5.452], [0.939, 2.907, 9.568], [5.297, 0.058, 7.935], [2.272, 2.344, 8.795], [1.971, 1.234, 7.665], [5.749, 4.013, 7.161], [7.004, 6.656, 6.366], [9.125, 8.789, 11.067], [10.611, 2.286, 23.899], [8.531, 7.743, 16.836], [7.869, 9.413, 18.652], [0.846, 5.731, 20.197], [10.714, 3.808, 20.016], [4.213, 4.035, 24.325], [2.771, 7.534, 22.804], [5.362, 5.783, 23.892], [1.864, 9.099, 16.894], [5.67, 9.984, 16.474], [4.698, 5.766, 19.832], [10.609, 5.785, 23.907], [6.611, 5.784, 22.307], [6.653, 0.533, 24.273], [1.492, 2.264, 20.236], [2.238, 5.753, 18.763], [9.461, 7.536, 24.334], [10.655, 9.113, 18.219], [9.465, 0.542, 24.334], [10.705, 0.733, 19.724], [9.462, 4.034, 24.329], [5.36, 9.281, 23.897], [1.298, 9.398, 20.204], [1.361, 9.279, 22.322], [7.568, 4.06, 20.648], [3.658, 4.179, 18.942], [2.546, 7.612, 20.717], [1.404, 4.037, 24.272], [7.739, 7.429, 20.42], [5.506, 2.221, 16.373], [2.606, 2.476, 18.544], [3.889, 9.282, 22.51], [10.54, 7.706, 20.365], [5.45, 8.191, 19.117], [5.988, 4.04, 16.745], [9.14, 2.286, 22.51], [1.405, 0.535, 24.272], [8.026, 7.536, 22.8], [9.961, 5.885, 18.669], [4.213, 7.533, 24.324], [10.612, 9.285, 23.909], [6.661, 5.72, 20.002], [9.139, 9.288, 22.523], [3.885, 5.784, 22.508], [9.204, 0.428, 18.429], [1.368, 2.284, 22.316], [5.464, 3.222, 18.911], [7.9, 0.516, 20.723], [1.359, 5.788, 22.32], [3.892, 2.282, 22.515], [6.654, 4.04, 24.272], [6.83, 2.213, 20.082], [4.214, 0.532, 24.328], [6.593, 9.47, 20.204], [9.629, 0.847, 16.643], [3.312, 7.682, 17.078], [1.433, 8.219, 15.212], [8.027, 0.536, 22.806], [2.686, 3.97, 20.741], [9.138, 5.787, 22.519], [6.653, 7.53, 24.268], [9.226, 7.679, 18.716], [8.024, 4.037, 22.8], [3.597, 7.391, 19.032], [5.36, 2.284, 23.904], [2.492, 0.525, 20.787], [6.614, 2.29, 22.322], [5.262, 7.192, 15.209], [1.403, 7.536, 24.282], [6.614, 9.28, 22.315], [2.775, 4.033, 22.799], [2.776, 0.532, 22.801], [10.0, 3.685, 17.414], [6.849, 5.57, 18.029], [5.553, 0.568, 19.68], [6.331, 8.03, 16.983], [2.681, 5.86, 15.286], [9.591, 7.862, 14.551], [5.542, 4.642, 14.715], [8.272, 3.953, 13.148], [2.733, 9.323, 18.829], [4.373, 0.868, 17.687], [7.421, 0.956, 15.175], [4.155, 4.73, 17.083], [4.141, 9.723, 14.213], [8.092, 2.101, 18.573], [5.29, 3.496, 12.361], [6.673, 9.063, 13.586], [2.812, 0.137, 16.273]]}, "run_times": ["melt and quench of 2 cells with the learned potential PET-MAD, 64 runs (161 atoms): 1,948 to 7,378 s each on 4 vCPUs (AMD EPYC, Intel Xeon).", "r²SCAN relaxation in VASP, 126 runs (161 atoms): 1,208 to 7,001 s each on 16 vCPUs (AMD EPYC, Intel Xeon).", "HSE06 single point in VASP, 4 runs (161 atoms): 1,937 to 2,268 s each on 16 vCPUs (AMD EPYC)."]}